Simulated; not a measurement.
{"material": "amorphous La₂Sr₂O₅ on monolayer MoS₂", "family": "amorphous insulators on monolayer channels", "design": {"channel": "MoS2", "host": "La", "guest": "Sr", "share": 0.5, "nitrogen": 0}, "what": "one cell of amorphous La₂Sr₂O₅", "formula": "La22Sr22O55", "method": "Quenched from the melt with the learned potential PET-MAD, which also gave the vibrations, and relaxed with its cell in r²SCAN (our DFT code). The gap with vibrations is from one snapshot, so its difference from the gap at rest is noisy. A gap is at Γ. It passes over one filled level for every 20 anions, and up to as many empty ones that are spread over fewer than ten atoms. The optical permittivity is from r²SCAN in VASP.", "check_against_measurements": {"summary": "This method failed its check, against 20 barriers for holes by photoemission on MoS₂ and WS₂ of one or more layers. A change of insulator was 1.31 eV off (root mean square), where 0.5 was allowed and predicting no change gives 1.28. The values were 1.0 eV off, and the worst, one each of TiO₂ and ZnO, 2.5 eV. Three changes of channel on silica were 0.95 eV off, against 0.57. Six conduction edges by internal photoemission were from 0.4 eV too low to 1.4 eV too high. These figures are from before hydrogen was tethered to the anions in the melt. The channel's gap, which the barrier for electrons subtracts, is unchecked, as are the density, the permittivity and the bonds.", "properties": {}}, "caveats": ["By our own rule, a cell is partly crystallised if its cations' strongest Bragg peak is over half a perfect crystal's. Glassy ones have 0.15 to 0.4 of it, and some lie between.", "The hybrid's gaps of these glasses can miss those of real films by about 2 eV either way. Silica's is 9.9 eV against a measured 8.9 (Afanas'ev and Stesmans, 2000)."], "quench_ps": 14.1, "partly_crystallised": false, "density_g_cm3": 4.948, "optical_permittivity_zz": 3.619, "gap_ev": {"r2scan": 2.984, "hse06": 3.912, "dielectric_dependent_pbe0": 4.858, "dielectric_dependent_pbe0_with_vibrations": 4.674}, "cations": {"La": {"anions_around": 5.682, "median_bond_angstrom": 2.419}, "Sr": {"anions_around": 5.091, "median_bond_angstrom": 2.486}}, "largest_force_left_ev_angstrom": 0.052, "structure_from_learned_potential": {"lattice_angstrom": [[12.529, 0.0, 0.0], [0.0, 12.529, 0.0], [0.0, 0.0, 12.529]], "sites_fractional": [["La", 0.7804, 0.4633, 0.6539], ["La", 0.3277, 0.8199, 0.0004], ["La", 0.4589, 0.3662, 0.1724], ["Sr", 0.2913, 0.9025, 0.4282], ["Sr", 0.7435, 0.9848, 0.7397], ["O", 0.9204, 0.0272, 0.1942], ["O", 0.9113, 0.0839, 0.9548], ["La", 0.9687, 0.1893, 0.1096], ["O", 0.573, 0.6735, 0.8882], ["O", 0.8617, 0.3771, 0.5129], ["O", 0.2129, 0.984, 0.5819], ["O", 0.3133, 0.5428, 0.4548], ["O", 0.46, 0.3057, 0.7726], ["La", 0.2265, 0.1616, 0.6094], ["O", 0.3069, 0.4789, 0.1851], ["O", 0.6162, 0.8746, 0.6214], ["O", 0.7944, 0.6475, 0.6825], ["O", 0.6762, 0.7904, 0.102], ["Sr", 0.2368, 0.3953, 0.3521], ["O", 0.1809, 0.0086, 0.2886], ["Sr", 0.0221, 0.9614, 0.593], ["O", 0.5504, 0.5297, 0.2484], ["La", 0.9736, 0.7044, 0.693], ["O", 0.9239, 0.3897, 0.7515], ["La", 0.395, 0.4351, 0.5731], ["O", 0.7991, 0.4944, 0.2706], ["Sr", 0.2373, 0.8501, 0.7237], ["La", 0.1665, 0.654, 0.4846], ["O", 0.9472, 0.7962, 0.1149], ["O", 0.245, 0.3565, 0.6747], ["Sr", 0.787, 0.8276, 0.4998], ["O", 0.3181, 0.245, 0.2233], ["O", 0.0793, 0.4856, 0.4318], ["Sr", 0.0955, 0.04, 0.9012], ["O", 0.6952, 0.9402, 0.3574], ["Sr", 0.4836, 0.7341, 0.6861], ["La", 0.2045, 0.3492, 0.0976], ["Sr", 0.0908, 0.1605, 0.3576], ["O", 0.0445, 0.8745, 0.7721], ["O", 0.6034, 0.4181, 0.5683], ["La", 0.5357, 0.4643, 0.8456], ["O", 0.0752, 0.3199, 0.2295], ["O", 0.7588, 0.5806, 0.0334], ["Sr", 0.8176, 0.6741, 0.1834], ["La", 0.5704, 0.627, 0.0872], ["La", 0.7407, 0.1138, 0.2792], ["Sr", 0.5472, 0.1428, 0.0188], ["O", 0.3823, 0.2617, 0.0126], ["La", 0.5761, 0.8775, 0.9381], ["O", 0.3067, 0.758, 0.5764], ["O", 0.8893, 0.2153, 0.3345], ["La", 0.5822, 0.0028, 0.4933], ["O", 0.8352, 0.9937, 0.5668], ["O", 0.1377, 0.178, 0.0337], ["O", 0.664, 0.1787, 0.4542], ["O", 0.5924, 0.0448, 0.8574], ["O", 0.1054, 0.5873, 0.6562], ["Sr", 0.4114, 0.1786, 0.3826], ["Sr", 0.2383, 0.5586, 0.7913], ["Sr", 0.4299, 0.0404, 0.7607], ["O", 0.4535, 0.9829, 0.3637], ["O", 0.4324, 0.7451, 0.1337], ["O", 0.0385, 0.1642, 0.5578], ["O", 0.2437, 0.2346, 0.4504], ["O", 0.9816, 0.7814, 0.5243], ["La", 0.633, 0.403, 0.3766], ["Sr", 0.9869, 0.4607, 0.9145], ["La", 0.0834, 0.8758, 0.2227], ["Sr", 0.0601, 0.398, 0.6101], ["O", 0.443, 0.9778, 0.0502], ["O", 0.2236, 0.7236, 0.8866], ["O", 0.4157, 0.8614, 0.8261], ["Sr", 0.3651, 0.6313, 0.2815], ["O", 0.1708, 0.9106, 0.0514], ["O", 0.4551, 0.1267, 0.5875], ["O", 0.6762, 0.0365, 0.1186], ["O", 0.9491, 0.6413, 0.8716], ["O", 0.1794, 0.4225, 0.9219], ["La", 0.5898, 0.2492, 0.6508], ["La", 0.8253, 0.9402, 0.0573], ["La", 0.7646, 0.6755, 0.8774], ["Sr", 0.8289, 0.2483, 0.8492], ["O", 0.4591, 0.3632, 0.3922], ["O", 0.4213, 0.5478, 0.718], ["O", 0.2011, 0.7571, 0.3222], ["O", 0.6309, 0.2756, 0.2189], ["O", 0.5536, 0.4456, 0.0254], ["O", 0.7509, 0.1755, 0.6899], ["La", 0.2919, 0.2817, 0.8534], ["La", 0.9392, 0.4052, 0.3427], ["O", 0.758, 0.8592, 0.8881], ["La", 0.8493, 0.1813, 0.5298], ["Sr", 0.2831, 0.0802, 0.1281], ["Sr", 0.7372, 0.4062, 0.1055], ["Sr", 0.5528, 0.9032, 0.2132], ["O", 0.2501, 0.1077, 0.801], ["Sr", 0.0515, 0.7763, 0.9489], ["O", 0.8881, 0.3275, 0.0202], ["O", 0.6869, 0.383, 0.7949]]}, "structure_after_r2scan": {"lattice_angstrom": [[12.722, 0.024, -0.078], [0.024, 12.502, 0.517], [-0.078, 0.517, 12.394]], "sites_fractional": [["La", 0.7731, 0.4594, 0.6549], ["La", 0.3254, 0.8278, 0.9995], ["La", 0.4647, 0.3766, 0.172], ["Sr", 0.2859, 0.8993, 0.4265], ["Sr", 0.7467, 0.9805, 0.7399], ["O", 0.9265, 0.0257, 0.1989], ["O", 0.9171, 0.0856, 0.9594], ["La", 0.9826, 0.1881, 0.1059], ["O", 0.5804, 0.7012, 0.8931], ["O", 0.8485, 0.3787, 0.5078], ["O", 0.209, 0.9848, 0.5689], ["O", 0.3106, 0.5457, 0.4528], ["O", 0.4556, 0.2659, 0.7778], ["La", 0.2239, 0.159, 0.602], ["O", 0.3071, 0.484, 0.1824], ["O", 0.6225, 0.8653, 0.6283], ["O", 0.7977, 0.6467, 0.6742], ["O", 0.6785, 0.7976, 0.1218], ["Sr", 0.234, 0.399, 0.3528], ["O", 0.1777, 0.0086, 0.2853], ["Sr", 0.0227, 0.9581, 0.5846], ["O", 0.5478, 0.5319, 0.2528], ["La", 0.9758, 0.7012, 0.6904], ["O", 0.9152, 0.3812, 0.7503], ["La", 0.4018, 0.4372, 0.5707], ["O", 0.7974, 0.4881, 0.2701], ["Sr", 0.2369, 0.8609, 0.7286], ["La", 0.1585, 0.6496, 0.4846], ["O", 0.9471, 0.7991, 0.1174], ["O", 0.2476, 0.3483, 0.6611], ["Sr", 0.785, 0.8264, 0.5054], ["O", 0.3349, 0.2403, 0.2013], ["O", 0.0771, 0.4803, 0.4295], ["Sr", 0.0914, 0.0391, 0.8993], ["O", 0.6896, 0.9467, 0.3623], ["Sr", 0.4899, 0.7336, 0.7155], ["La", 0.2156, 0.3573, 0.0901], ["Sr", 0.0864, 0.1536, 0.357], ["O", 0.0451, 0.8723, 0.7696], ["O", 0.6042, 0.4147, 0.568], ["La", 0.5163, 0.4251, 0.8611], ["O", 0.0821, 0.3196, 0.2227], ["O", 0.7603, 0.5923, 0.0381], ["Sr", 0.8202, 0.6736, 0.1891], ["La", 0.5787, 0.6339, 0.0894], ["La", 0.7393, 0.1182, 0.2796], ["Sr", 0.546, 0.1517, 0.0091], ["O", 0.393, 0.3208, 0.987], ["La", 0.5808, 0.8846, 0.9478], ["O", 0.2743, 0.7379, 0.602], ["O", 0.8891, 0.2167, 0.3335], ["La", 0.5778, 0.0004, 0.4989], ["O", 0.8378, 0.9901, 0.5689], ["O", 0.1504, 0.1865, 0.0183], ["O", 0.6651, 0.18, 0.4555], ["O", 0.6024, 0.0511, 0.8555], ["O", 0.0903, 0.5717, 0.6608], ["Sr", 0.4104, 0.1766, 0.3791], ["Sr", 0.2431, 0.5765, 0.7798], ["Sr", 0.4279, 0.0561, 0.775], ["O", 0.4507, 0.9776, 0.3675], ["O", 0.4405, 0.7544, 0.1295], ["O", 0.0382, 0.1682, 0.5577], ["O", 0.2414, 0.223, 0.4322], ["O", 0.9859, 0.782, 0.5137], ["La", 0.6379, 0.3932, 0.3797], ["Sr", 0.9897, 0.455, 0.9026], ["La", 0.0793, 0.8763, 0.2232], ["Sr", 0.054, 0.3914, 0.6127], ["O", 0.4396, 0.9938, 0.0413], ["O", 0.2247, 0.7253, 0.8942], ["O", 0.4152, 0.8684, 0.8302], ["Sr", 0.365, 0.6328, 0.2765], ["O", 0.1666, 0.9121, 0.0504], ["O", 0.4599, 0.1175, 0.5878], ["O", 0.6753, 0.0477, 0.1172], ["O", 0.9484, 0.6401, 0.8734], ["O", 0.1776, 0.425, 0.906], ["La", 0.5917, 0.239, 0.6548], ["La", 0.8251, 0.9452, 0.0652], ["La", 0.7651, 0.6797, 0.8712], ["Sr", 0.821, 0.2397, 0.8567], ["O", 0.4567, 0.3592, 0.3991], ["O", 0.427, 0.5377, 0.728], ["O", 0.2022, 0.7573, 0.3215], ["O", 0.6306, 0.2786, 0.2217], ["O", 0.5695, 0.4569, 0.0316], ["O", 0.7563, 0.1735, 0.6918], ["La", 0.2755, 0.2798, 0.8455], ["La", 0.9411, 0.4012, 0.339], ["O", 0.7638, 0.8597, 0.8989], ["La", 0.849, 0.1818, 0.532], ["Sr", 0.2812, 0.0744, 0.1302], ["Sr", 0.7447, 0.4075, 0.103], ["Sr", 0.5537, 0.9086, 0.2186], ["O", 0.2425, 0.101, 0.7972], ["Sr", 0.0507, 0.7694, 0.9527], ["O", 0.8889, 0.3235, 0.0193], ["O", 0.6757, 0.3677, 0.8012]]}, "run_times": ["r²SCAN and HSE06 on the channel in our DFT code, 2 runs (3 to 12 atoms): 8 to 30 s each on 16 vCPUs (AMD EPYC, Intel Xeon).", "melt, quench and vibrations of the glass with PET-MAD, 6 runs (99 atoms): 923 to 1,396 s each on 4 vCPUs (AMD EPYC, Intel Xeon).", "r²SCAN relaxation of the glass in our DFT code, 6 runs (99 atoms): 155 to 805 s each on 16 vCPUs (AMD EPYC, Intel Xeon).", "levels of the glass in our DFT code, once with HSE06 and twice with dielectric-dependent PBE0, 6 runs (99 atoms): 366 to 593 s each on 16 vCPUs (AMD EPYC).", "melt and quench of the film with PET-MAD, 16 runs (120 atoms): 720 to 1,402 s each on 4 vCPUs (AMD EPYC, Intel Xeon).", "relaxation of the sheet on the film with PET-MAD and D3, 16 runs (156 atoms): 242 to 757 s each on 4 vCPUs (AMD EPYC, Intel Xeon).", "r²SCAN+rVV10 relaxation of the stack in our DFT code, 16 runs (156 atoms): 91 to 302 s each on 16 vCPUs (AMD EPYC)."]}